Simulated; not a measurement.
{"formula": "Gd3BiO4Br4", "space_group": "Amm2", "property": "one free layer's structure and bands, and the energy to peel it off the crystal", "method": {"name": "r²SCAN+rVV10", "program": "dft", "known_error": "Layers with moments or a Hubbard U are all but untested against measurement, and in our tests of r²SCAN+rVV10 on others its exfoliation energies lay within the wide scatter of measurements for three crystals and 35% under the one measurement for a fourth, the gaps of 11 monolayers were on average a fifth narrower than tunnelling spectra give on a substrate (which itself narrows them), and the ionisation energies of three dichalcogenides were within 0.15 eV of the usual values on a substrate, so that with the narrow gaps their affinities came out 0.4 to 0.6 eV too large, while wide-gap BN's ionisation energy was 1.5 eV too small."}, "notes": ["A layer's two faces differ, and the crystal's layers all point one way, so the free layer's energy includes that of the field across it, which the crystal lacks.", "The gap is called direct or indirect in the zone of the layer's magnetic cell.", "The layer is polar, so its ionisation energies and affinities are for its lower face and then its upper one, by the heights in its structure.", "The layer's values leave out spin–orbit coupling, which can narrow a gap by up to about 1 eV, and move its edges, where they have Bi states.", "The free layer keeps the order of spins that it has within the crystal, and no other was tried.", "The shortest contact between the crystal's layers is Br–Br.", "The layer was relaxed with about 14 Å of vacuum between its images, keeping its symmetry, and wasn't tested for distortions or unstable vibrations. Its cell is converged to about 0.3% by its stress, with any steps made between relaxations in fixed cells.", "The space group and the ground state are the bulk crystal's, as are the sizes of the errors in the later notes, though their warnings about the method hold for the layer too.", "The remaining notes are on the crystal's structure and ground state.", "Without spin–orbit coupling, a wide gap in r²SCAN+rVV10 of an oxide of Bi is typically within about 10% of the measured edge of absorption.", "With spin–orbit coupling a gap in r²SCAN+rVV10 is usually too narrow, so it needn't be nearer the real one than the gap without.", "r²SCAN+rVV10 can choose the wrong magnetic order, or give one to a crystal that really has none."], "caution": "Some of these results are doubtful; see the notes after them.", "values": {"exfoliation_energy_meV_per_Å2": 19.6, "exfoliation_energy_meV_per_atom": 49, "layer_band_gap_eV": 3.89, "layer_gap_is_direct": true, "layer_valence_top_at": "Γ", "layer_conduction_bottom_at": "Γ", "layer_ionisation_energy_eV": [7.43, 6.88], "layer_electron_affinity_eV": [3.55, 2.99], "layer_step_in_vacuum_level_eV": 0.55, "layer_magnetic_order": "antiferromagnetic", "layer_thickness_between_outermost_nuclei_Å": 5.62, "layer_strain_when_freed_percent": -0.5, "layer_spacing_in_the_crystal_Å": 8.1, "shortest_contact_between_layers_Å": 3.72}, "structure": {"free_layer": {"layer_group_in_its_standard_setting": "pmm2", "cell": {"a": 3.863, "b": 15.523, "gamma": 90.0}, "columns": ["element", "x", "y", "height_Å", "moment_within_its_sphere_μB"], "atoms": [["Gd", 0.0, 0.0, -1.206, 6.86], ["Gd", 0.0, 0.5, -1.206, -6.86], ["Gd", 0.5, 0.1239, 1.179, -6.84], ["Gd", 0.5, 0.3761, 1.179, 6.84], ["Gd", 0.5, 0.6239, 1.179, 6.84], ["Gd", 0.5, 0.8761, 1.179, -6.84], ["Bi", 0.0, 0.25, -1.197, 0.0], ["Bi", 0.0, 0.75, -1.197, 0.0], ["O", 0.5, 0.25, -0.001, 0.0], ["O", 0.5, 0.75, -0.001, 0.0], ["O", 0.0, 0.1269, 0.009, 0.01], ["O", 0.0, 0.3731, 0.009, -0.01], ["O", 0.0, 0.6269, 0.009, -0.01], ["O", 0.0, 0.8731, 0.009, 0.01], ["O", 0.5, 0.0, 0.038, 0.0], ["O", 0.5, 0.5, 0.038, 0.0], ["Br", 0.5, 0.1155, -2.812, -0.01], ["Br", 0.5, 0.3845, -2.812, 0.01], ["Br", 0.5, 0.6155, -2.812, 0.01], ["Br", 0.5, 0.8845, -2.812, -0.01], ["Br", 0.0, 0.25, 2.799, 0.0], ["Br", 0.0, 0.75, 2.799, 0.0], ["Br", 0.0, 0.0, 2.812, 0.01], ["Br", 0.0, 0.5, 2.812, -0.01]], "relaxed_in": "r²SCAN+rVV10"}, "bulk_crystal": {"cell": {"a": 3.884, "b": 7.8, "c": 16.206}, "sites": [["Gd", "2a", 0, 0, 0], ["Gd", "4e", 0.5, 0.248, 0.1463], ["Bi", "2a", 0, 0, 0.5003], ["O", "2b", 0.5, 0, 0.0752], ["O", "2b", 0.5, 0, 0.5728], ["O", "4d", 0, 0.2465, 0.5734], ["Br", "2a", 0, 0, 0.2436], ["Br", "2a", 0, 0, 0.7402], ["Br", "4e", 0.5, 0.2321, 0.9011]], "relaxed_in": "r²SCAN+rVV10", "starting_structure": "a calculated one, made by putting other elements into a structure from the Materials Project or the Crystallography Open Database and relaxing it with the learned potential PET-OMat"}}, "ground_state": {"method": "r²SCAN+rVV10", "program": "dft", "energy_above_hull_meV_per_atom": 0, "magnetic_order": "antiferromagnetic", "kind_of_order_is_decided_in_this_method": false}, "notes_on_the_results": {"notes": ["Where the edges lie is less sure than the gap, since other valleys may come close.", "The layer's gap in HSE06 isn't given, since that is set up only for a layer with a gap of its own whose two faces' vacuum levels differ by under 0.5 eV.", "In the DFT code's r²SCAN+rVV10, with no dipole correction, the layer's gap is 3.40 eV with spin–orbit coupling and 3.91 eV without. Without the dipole correction, the field of the layer's images can move both these results, so neither can be set against the 3.89 eV that it has with that correction. The run with the coupling was started with the spins along the layer's normal.", "The gap with spin–orbit coupling isn't given as a value, since its run lacks a dipole correction.", "The cell given is the layer's magnetic one, with 2 times the area of its chemical cell.", "The remaining notes are on the crystal's structure and ground state.", "The crystal's relaxation moved far from the starting structure.", "The magnetic order is undecided, since the lowest states are too close to rank with confidence.", "The gap depends on the order: in r²SCAN+rVV10 and on the same k-points, another state, with a net moment of 7.0 μB per formula unit, has a gap that is 0.08 eV narrower."]}, "run_times": {"this_property": ["r²SCAN+rVV10 single point, 7 runs (24 atoms, spin-polarised): from 12 s to 35 s (both of those: 48 k-points) on 16 vCPUs, summing to 2.8 min.", "r²SCAN+rVV10 relaxation in a fixed cell, 4 runs (24 atoms, 12 k-points, spin-polarised, cell with vacuum): from 25 s (6 steps) to 42 s (7 steps) on 16 vCPUs, summing to 2.4 min.", "r²SCAN+rVV10 single point with band energies, 5 runs (24 atoms, spin-polarised, cell with vacuum): from 27 s (12 k-points, bands at 10 k-points) to 1.7 min (12 k-points, bands at 29 k-points) on 16 vCPUs, summing to 3.8 min.", "r²SCAN+rVV10+SOC single point with band energies, 2 runs (24 atoms, 6 k-points, cell with vacuum): 60 s (with a search for the band edges over many further k-points) and 2.3 min (bands at 10 k-points) on 16 vCPUs (AMD EPYC).", "Together these used 3.3 vCPU-hours."]}}